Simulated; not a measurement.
{"formula": "Tl2Ba2CuO6", "space_group": "I4/mmm", "property": "altermagnetism and spin splitting", "method": {"name": "r²SCAN+U (U = 3 eV on Cu)", "program": "dft", "known_error": "Its classing of a given order agreed with a second analysis for all 137 antiferromagnets in our tests, so it is as sure as the calculated order and structure."}, "notes": ["In the calculated order, spins are opposed in all of the Cu–Cu pairs at 3.88 Å and in none at 5.48 Å. The real crystal's pattern can be another.", "The values leave out spin–orbit coupling.", "The remaining notes are on the crystal's structure and ground state.", "A measured crystal that otherwise matches it is reported with a distortion to a lower symmetry, which the calculated one lacks.", "In our tests on ten oxides and oxychlorides of divalent Cu, the gap in r²SCAN with a U missed measured ones by 0.4 eV on average, and was from 1.0 too narrow to 0.4 too wide.", "r²SCAN+U can choose the wrong magnetic order, or give one to a crystal that really has none.", "Where Cu is beyond divalent, the gap and the moments can be false: r²SCAN with a U gave both to LaCuO₃, whose films are paramagnetic metals (Wang et al., arXiv:2504.07369, 2025)."], "structure": {"cell": {"a": 3.877, "c": 23.545}, "sites": [["Tl", "4e", 0, 0, 0.2021], ["Ba", "4e", 0, 0, 0.4197], ["Cu", "2a", 0, 0, 0], ["O", "4c", 0, 0.5, 0], ["O", "4e", 0, 0, 0.1179], ["O", "4e", 0, 0, 0.2885]], "relaxed_in": "r²SCAN+U (U = 3 eV on Cu)", "starting_structure": "a calculated one from the Materials Project"}, "values": {"is_altermagnet": false, "largest_spin_moment_within_a_sphere_μB": 0.56}, "ground_state": {"method": "r²SCAN+U", "program": "dft", "energy_above_hull_meV_per_atom": 1, "magnetic_order": "antiferromagnetic"}, "notes_on_the_results": {"notes": ["It isn't an altermagnet, since a translation takes one spin's atoms to the other's, which makes the two spins' bands the same at every k-point. None of the orders that were searched is one."]}}